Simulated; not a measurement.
{"formula": "CoNi15Zn4", "space_group": "P4/mmm", "property": "magnetocrystalline anisotropy and orbital moments", "method": {"name": "r²SCAN with spin–orbit coupling, in the projected form, by second variation, summed by tetrahedra, without the spins' canting", "program": "dft", "known_error": "On 20 ferromagnetic metals in our tests, given their measured structures and orders, it had the measured easy direction for 16 and the anisotropy constant within a factor of two for 10, but another order can reverse its sign. r²SCAN has no unique form for spins that can tilt. On 60 random magnets with small cells, in the DFT code but with smearing, older PAW data and coarser k-meshes, the spin–orbit part in its multicollinear form, which we trust less, differed from the projected form's by a median of 21%, and had the other sign for 6."}, "notes": ["The anisotropy field is 2K/M, the magnetic hardness is √(K/μ₀M²), and the bound on the energy product is for a coercivity as large as that field.", "The anisotropy is for 0 K, and includes the dipolar energy. We haven't tested the orbital moments against measurements.", "An element's sites are numbered as they come in the structure.", "The remaining notes are on the crystal's structure and ground state.", "r²SCAN puts the magnetic metals Cr, Fe and Co too low in energy beside many of their compounds, so one that has been made can seem unstable, most of all where that element is among its competing phases.", "r²SCAN can give a metal moments that are too large, or that the real one lacks, and can choose the wrong order."], "structure": {"cell": {"a": 3.52, "c": 17.643}, "sites": [["Co", "1a", 0, 0, 0], ["Ni", "1c", 0.5, 0.5, 0], ["Ni", "2e", 0, 0.5, 0.5], ["Ni", "2h", 0.5, 0.5, 0.1981], ["Ni", "2h", 0.5, 0.5, 0.3995], ["Ni", "4i", 0, 0.5, 0.0964], ["Ni", "4i", 0, 0.5, 0.2988], ["Zn", "2g", 0, 0, 0.1988], ["Zn", "2g", 0, 0, 0.3995]], "relaxed_in": "r²SCAN", "starting_structure": "a calculated one from the Alexandria database"}, "values": {"anisotropy_constant_MJ_per_m3": 0.23, "anisotropy_energy_meV_per_magnetic_atom": 0.019, "easy_axis": "c", "direction_is_clear_of_the_k_point_error": true, "anisotropy_field_T": 1.1, "magnetic_hardness_parameter": 1.0, "bound_on_the_energy_product_kJ_per_m3": 57, "spin_magnetisation_T": 0.54, "orbital_moments_μB": {"spins along c": {"Co": 0.08, "Ni1": 0.053, "Ni2": 0.032, "Ni3": 0.036, "Ni4": 0.04, "Ni5": 0.044, "Ni6": 0.032}, "spins along a": {"Co": 0.076, "Ni1": 0.044, "Ni2": 0.037, "Ni3": 0.035, "Ni4": 0.03, "Ni5": 0.045, "Ni6": 0.036}}}, "ground_state": {"method": "r²SCAN", "program": "dft", "energy_above_hull_meV_per_atom": 16, "magnetic_order": "ferromagnetic"}, "notes_on_the_results": {"notes": ["Spin–orbit coupling is added to the collinear state by second variation. In r²SCAN the spin moments within atomic spheres are Co 2.17, Ni1 0.78, Ni2 0.52, Ni3 0.54, Ni4 0.52, Ni5 0.72, Ni6 0.53, Zn1 −0.03 μB. The magnetic atoms are taken to be those of Co, Ni1, Ni2, Ni3, Ni4, Ni5 and Ni6.", "The easy axis is c. Spins at right angles to it, along a, cost 0.0193 meV per magnetic atom more, so K = 0.227 MJ/m³, to within about 0.032 from the k-points and how they are summed.", "In meV per magnetic atom, the energy along a less that along c is made of +0.0170 from spin–orbit coupling in second variation with smearing, +0.0055 from removing the smearing and −0.0032 from the dipolar fields between the atoms (without a sample's shape). Half the change in each element's spin–orbit energy is Co +0.0208, Ni −0.0032, Zn −0.0006. That splits what two elements cause together equally between them, and would add up to the first part if second order were exact.", "Orbital moments are means over a site's atoms, projected on orthogonalised (Löwdin) atomic orbitals, in second variation, and positive where parallel to the atom's spin.", "The dipolar part is summed over the spin density of the run without spin–orbit coupling. It leaves out each atom's field on itself, taking an atom to be all the points that lie nearest to it.", "In its projected form, r²SCAN sees the spin density only along the direction that is being tested, so a tilt of the spins away from that direction has no exchange field. Symmetry lets the spins cant when they lie along some of these directions. The projected form leaves out the energy of that canting, which can exceed the whole anisotropy, and reverse its sign.", "The finest k-mesh has 2,904 points. The directions' energies are summed on it by tetrahedra, which have no smearing but converge more slowly with the k-mesh. The density, the spin and orbital moments and the elements' shares have a Gaussian smearing of 0.1 eV. The PAW data and the cutoff, of 561 eV, are the defaults of the DFT code."]}, "run_times": {"this_property": ["r²SCAN single point (20 atoms, 363 k-points, spin-polarised): 40 s on 8 vCPUs (Intel Xeon).", "NumPy and SciPy, dipolar sum over the spin density: 8 s on 8 vCPUs (Intel Xeon).", "r²SCAN single point with force-theorem magnetic anisotropy, continued from the converged state (20 atoms, 363 k-points, 2,904-point k-mesh for the non-self-consistent bands, spin-polarised): 19 min on 8 vCPUs (Intel Xeon).", "Together these used 2.7 vCPU-hours."]}}